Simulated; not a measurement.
{"formula": "Mg2AsN3", "space_group": "Cmc2_1", "property": "point defect", "of": {"defect": "V on Mg's site"}, "method": {"name": "r²SCAN supercell at one k-point, searched from several starting structures in PBEsol, relaxed in VASP, given its energies by single points in our DFT code, corrected for its size, and set against HSE06's band edges", "program": "VASP 6.6.1 for the supercells' structures, with our DFT code for their energies, our DFT code for the band edges and the permittivity, and pydefect 0.10.1 for the correction", "known_error": "Twenty-nine levels of Ti to Cu, nearly all in tetrahedral semiconductors, were 0.2 eV from measured ones on average, but both in gaps of over 3.5 eV were 0.8 too high; formation energies were 0.5 eV off for Schottky and Frenkel pairs, nearly all in halides, and a like calculation of neutral oxygen vacancies was 0.8 eV off. All those tests but the oxygen vacancies' had VASP's energies for the supercells, and not our DFT code's. The cells weren't relaxed again in our DFT code, which would usually change the energies only slightly. A capture's relaxation and emission peak are more sensitive to that."}, "notes": ["Charges from +3 to −3 were calculated, in a supercell of 72 atoms whose images lie 9.9 Å apart. There, at one mean-value k-point, away from Γ, VASP relaxed 42 defect structures with PBEsol, and then, with r²SCAN, the best at each charge that the defect held. A relaxation stops, often at its first step in the second functional, once it is predicted to gain under 4 meV more in the first or 8 meV in the second, and that gain is counted. One that runs out of steps may have up to 50 meV left. The size correction (after Kumagai and Oba) uses a static permittivity of 7.6 to 10.5 by axis.", "Where V has a partly filled d or f shell, its levels are less sure, since r²SCAN misplaces such a shell.", "The remaining notes are on the crystal's structure and ground state.", "The gap in r²SCAN is typically 20 to 30% too narrow, by our tests."], "caution": "Some of these results are doubtful; see the notes after them.", "structure": {"cell": {"a": 9.93, "b": 5.745, "c": 5.036}, "sites": [["Mg", "8b", 0.1661, 0.163, 0], ["As", "4a", 0, 0.3334, 0.5005], ["N", "4a", 0, 0.3675, 0.8674], ["N", "8b", 0.1494, 0.1884, 0.4138]], "relaxed_in": "r²SCAN", "starting_structure": "a calculated one, made by putting other elements into a structure from the Materials Project or the Crystallography Open Database and relaxing it with the learned potential PET-OMat"}, "values": {"host_band_gap_eV": 4.1, "stable_charges": [3, 2, 1, 0], "transition_levels": [{"charges": "+3/+2", "above_valence_band_eV": 0.38, "below_conduction_band_eV": 3.73}, {"charges": "+2/+1", "above_valence_band_eV": 1.38, "below_conduction_band_eV": 2.72}, {"charges": "+1/0", "above_valence_band_eV": 3.18, "below_conduction_band_eV": 0.92}], "formation_energy_with_fermi_level_at_valence_band_top_eV": {"+3": -1.34, "+2": -0.96, "+1": 0.42, "0": 3.6, "-1": 8.0, "-2": 12.11, "-3": 15.91}, "formation_energy_with_fermi_level_in_mid_gap_eV": 2.47, "growth_for_these_energies": {"chemical_potentials_from_elements_at_0_K_eV": {"V": -3.08, "Mg": -1.34}, "in_equilibrium_with": ["solid MgAs₄ from the Materials Project", "solid Mg₃AsN from the Materials Project", "solid Mg₂VN₃ from the Materials Project"]}, "unpaired_electrons": {"+3": 0, "+2": 1, "+1": 2, "0": 3}, "capture_of_a_carrier": {"charge_before": 2, "captures": "electron", "zero_phonon_line_eV": 2.72, "relaxation_energy_eV": 0.7, "mean_phonon_energy_meV": 78, "huang_rhys_factor": null, "classical_barrier_to_nonradiative_capture_eV": null, "emission_peak_if_radiative_eV": 2.02, "emission_width_at_300_K_eV": 0.58}}, "ground_state": {"method": "r²SCAN", "program": "our DFT code", "energy_above_hull_meV_per_atom": 0, "magnetic_order": "none"}, "notes_on_the_results": {"notes": ["Aligned by the mean electrostatic potential, HSE06's valence-band top lies 0.63 eV below r²SCAN's, and its conduction-band bottom 0.19 eV above r²SCAN's, whose gap is 3.28 eV with the supercell's settings. Unless it is said below, a deep level stays put while those edges move, so its depth changes by that edge's shift.", "The formation energies and levels are from single points in our DFT code with r²SCAN, at the same k-point, on the structures that VASP relaxed: the perfect cell's and the defect's at charges of +3, +2, +1, 0, −1, −2 and −3. The elements' energies are our DFT code's too, as the chemical potentials are. The structures, the spins, the orbitals that decide which states count and the relaxation that follows a capture are VASP's. So are r²SCAN's own gap and band edges above.", "No negative state was found to be stable in the gap (though −3 misses by under 0.01 eV).", "At a charge of +3, it has 4 N at 1.82 to 1.94 Å, where Mg had 4 N at 2.07 to 2.13 Å. At a charge of +2, with one unpaired electron and 85% of the atoms' spin on one V, it has 4 N at 1.89 to 2.00 Å, where Mg had 4 N at 2.07 to 2.13 Å. At a charge of +1, with two unpaired electrons and 92% of the atoms' spin on one V, it has 4 N at 1.99 to 2.07 Å, where Mg had 4 N at 2.07 to 2.13 Å. At a charge of 0, with three unpaired electrons and 93% of the atoms' spin on one V, it has 4 N at 2.08 to 2.16 Å, where Mg had 4 N at 2.07 to 2.13 Å.", "At a charge of −3 it or the atoms near it can rearrange, but the best such structure that was found misses being stable by 0.00 eV where it comes nearest: it has 4 N at 1.69 to 2.02 Å, where Mg had 4 N at 2.07 to 2.13 Å, and 3 N atoms have moved 1.0 to 1.3 Å off their sites.", "By these energies the crystal can't form from N₂ at 1000 K and 1 bar (−1.03 eV for N), so the growth that needs the least of that gas is taken, whether or not it is the best.", "At a charge of +2 the defect can capture an electron from the conduction-band bottom, which frees 2.72 eV. The atoms then move, by 1.3 amu^½ Å in mass-weighted distance, and give 0.70 eV to phonons, so the emission peaks at 2.02 eV. Of that relaxation, 0.22 eV is the correction for the cell's size, mostly for the ions' polarisation beyond it. The motion and its forces are only those within the cell. By the forces that set off that motion, the phonons' mean energy is 78 meV. That makes the band 0.55 eV wide at half its height in the cold, and 0.58 eV at 300 K. The classical barrier to capture and the Huang–Rhys factor are too sensitive to the small forces that were left on the initial structure to be given. Any error in HSE06's gap passes into these energies. Stiff modes rule the phonons' mean energy, so a Huang–Rhys factor made from it would be a lower bound. This isn't the light of a transition within V's own d or f shells, which wasn't calculated. In our tests in GaN, this method's emission peaks were 0.15 to 0.9 eV too low.", "With the Fermi level less than 0.48 eV above the valence-band top its energy is below zero, so it would form until it had pushed the Fermi level back.", "The size correction reaches 2.1 eV, so the energy at a charge of +3 and −3 is less sure. The level (+3/+2) lies inside r²SCAN's own valence band, and would leave the gap if it moved with that edge to HSE06's. Only the nearest neighbours are listed, so longer bonds may be left out. HSE06 often makes so wide a gap too narrow, by a few tenths of an eV or, in the widest, by over 2 eV, so levels may lie further from one edge or both than is given, and one just inside the true gap may be missed. The edges' error also passes into the formation energies of charged states, and of those with a shallow or localised carrier."]}, "run_times": {"this_property": ["Our DFT code, r²SCAN single point (12 atoms, 72 k-points): 6 s on 4 vCPUs (Intel Xeon 6975P-C).", "Our DFT code, HSE06 single point with band energies (12 atoms, 36 k-points, bands at 3 k-points): 38 s on 16 vCPUs (Intel Xeon).", "Our DFT code, r²SCAN single point with band energies (12 atoms, 126 k-points, bands at 4 k-points): 8 s on 4 vCPUs (AMD EPYC 9R14).", "Our DFT code, r²SCAN DFPT Γ-point phonons, permittivity and Born charges with their ground state (12 atoms, 72 k-points, further k-points of its own for the field's response): 28 s on 16 vCPUs (AMD EPYC).", "pydefect, finite-size charge corrections, 47 runs: 2 to 3 s each on 4 vCPUs, summing to 1.7 min.", "Our DFT code, r²SCAN single point, 8 runs (72 atoms, 1 k-point): from 17 s to 92 s (spin-polarised) on 4 vCPUs (Intel Xeon), summing to 6.7 min.", "Its runs, timed or not, include those on the perfect crystal, and any on an element, but not those behind its hull of competing phases."]}}